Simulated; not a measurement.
{"film": "amorphous In–Ga oxide (In:Ga = 3:1)", "defect": "none", "method": "Plane-wave PAW DFT in VASP 6.6.1, with the potentials In_d, Ga_d_GW, Zn, O and H, at 450 eV, in a periodic amorphous cell of about 72 metal atoms, made self-consistent at the one k-point (¼, ¼, ¼). Each run begins with a rough one in PBEsol, which in a charged cell gives a BRMIX warning, as it starts from neutral atoms. Every run is a single point at a structure that r²SCAN relaxed in our DFT code, in a cell that a learned potential had quenched. r²SCAN and LAK are meta-GGAs, and HSE06 is a screened hybrid. A quadrupole coupling, as NMR sees it, is C_Q = eQV_zz/h, where V_zz is the largest principal value in size of the electric field gradient at the nucleus, with the atoms at rest and no spin. η is that tensor's asymmetry, from 0 to 1, and near 1 the sign of C_Q means little. Q is 2.85783 for ²H, −25.58 for ¹⁷O, 772 for ¹¹⁵In, 107 for ⁷¹Ga and 122 for ⁶⁷Zn, in mb (Pyykkö, Mol. Phys. 116, 1328, 2018), the last good to 8%. The cores are frozen, so their polarisation is left out. Semicore r²SCAN frees the s and p shells under the metals' d shells, with their _sv_GW potentials at 520 eV. In, Ga and Zn count as bonded to O within 2.65, 2.35 and 2.5 Å, and to H within 2.45, 2.2 and 2.25, and H to O within 1.3.", "film's_making": "The film is modelled by 8 cubic, periodic and stoichiometric cells of 180 atoms, with no surface and no hydrogen of their own. A learned potential cooled each from a melt, at 10 K/ps from 1,900 to 700 K, at no pressure. r²SCAN relaxed the cells to zero pressure, though a cube keeps a shear stress of about 1 GPa, and aged them: it put a vacancy (neutral, and +2) or a proton at each O, or a hydride beside each metal atom, relaxed, undid that and relaxed again, and kept any form that was over 0.04 eV lower with no O–O or metal–metal bond. A wider search can still find lower ones. A sputtered or ALD film isn't made so, and its structure may differ.", "known_errors": "Against PySCF's r²SCAN with all electrons in 11 small molecules, the gradients at In, Ga and Zn were on average 10 to 12% too small with the usual potentials, and 2 to 4% with semicore ones, which free the next s and p shells. With either they were about 4% too small at O, and 3% too large at H. In four cells of amorphous InGaZnO₄, semicore potentials raised In's by 10%, Ga's by 9% and Zn's by 4%. No value here is corrected for that. In five defects' cells with the usual potentials, a cutoff of 600 eV or four k-points moved an element's in r²SCAN by under 1% on average. No larger cell was tried, and no second code has repeated a film.", "lab_check": "Against seven measured couplings of Zn, Ga and O in crystalline oxides and hydroxides, r²SCAN's median miss was 20%, which misses our bar of 15%, LAK's 20% and HSE06's 18%. r²SCAN's were 20 to 26% too small at three Ga, 43% at the one Zn, and up to 17% too large at three O. With semicore potentials, which we tried afterwards, its median miss was 18%. We found none at In or H, or in a film.", "summary_of": "Quadrupole couplings", "density_g/cm³": 6.51, "cells": 8, "the mean size of ¹¹⁵In's C_Q over a cell's atoms, in MHz": {"values": 8, "mean": {"r²SCAN": 204, "LAK": 202, "HSE06": 214, "semicore r²SCAN": 221}, "standard_deviation": {"r²SCAN": 11, "LAK": 11, "HSE06": 12, "semicore r²SCAN": 11}, "least": {"r²SCAN": 191, "LAK": 190, "HSE06": 201, "semicore r²SCAN": 208}, "most": {"r²SCAN": 219, "LAK": 217, "HSE06": 231, "semicore r²SCAN": 236}}, "the mean size of ¹⁷O's C_Q over a cell's atoms, in MHz": {"values": 8, "mean": {"r²SCAN": 3.46, "LAK": 3.23, "HSE06": 3.62, "semicore r²SCAN": 3.46}, "standard_deviation": {"r²SCAN": 0.18, "LAK": 0.16, "HSE06": 0.19, "semicore r²SCAN": 0.18}, "least": {"r²SCAN": 3.13, "LAK": 2.94, "HSE06": 3.27, "semicore r²SCAN": 3.13}, "most": {"r²SCAN": 3.68, "LAK": 3.43, "HSE06": 3.85, "semicore r²SCAN": 3.67}}, "the mean size of ⁷¹Ga's C_Q over a cell's atoms, in MHz": {"values": 8, "mean": {"r²SCAN": 16.2, "LAK": 16.3, "HSE06": 16.8, "semicore r²SCAN": 17.5}, "standard_deviation": {"r²SCAN": 1.3, "LAK": 1.3, "HSE06": 1.4, "semicore r²SCAN": 1.4}, "least": {"r²SCAN": 14.5, "LAK": 14.6, "HSE06": 15.0, "semicore r²SCAN": 15.7}, "most": {"r²SCAN": 18.3, "LAK": 18.4, "HSE06": 18.9, "semicore r²SCAN": 19.7}}}